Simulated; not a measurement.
{"material": "amorphous Si₀.₆Ba₀.₄O₁.₆ on Si₃Ge", "family": "amorphous insulators on silicon, germanium and other cubic channels", "design": {"channel": "Si3Ge", "host": "Si", "guest": "Ba", "share": 0.4, "nitrogen": 0}, "what": "one periodic stack of amorphous Si₀.₆Ba₀.₄O₁.₆ and Si₃Ge(001), with two interfaces", "formula": "Ba18Ge24O88Si91", "method": "A stack is periodic, with two abrupt interfaces on Si₃Ge(001), and has no native oxide, interlayer, hydrogen or fixed charge. The insulator has just enough extra anions to take the electrons of the faces' cut bonds. The channel is an unstrained, ordered cell of eight atoms, and not a random alloy. The insulator was melted and quenched between the faces by the learned potential PET-MAD, with every mass set to 25 u, under restraints that keep the channel whole, its back bonds free of anions, the anions apart and the film unpolarised. Then r²SCAN relaxed it for up to about eight steps at one k-point, with the channel's inner planes held, and lined up the two sides by the potentials at their atoms. The insulator's edges are medians over 6 cells of the glass alone, which PET-MAD quenched and r²SCAN relaxed. They are from PBE0 with 1/ε∞ of exact exchange, in one snapshot of PET-MAD's zero-point and 300 K vibrations. The channel's edges are HSE06's at r²SCAN's lattice, with the valence edge raised as spin–orbit coupling raises r²SCAN's. The code is our DFT code, but for the channel's lattice and spin–orbit shift and the glass's ε∞, which are VASP's.", "check_against_measurements": {"summary": "This method failed its check, against internal photoemission from one group on 12 channels and photoemission from seven groups on silicon. Between channels, a change in the insulator's conduction edge over the channel's valence edge was 0.68 eV off (root mean square), where 0.5 was allowed and predicting no change gives 0.70. A change of insulator was 0.69 eV off for electrons, against 0.64, and 0.87 for holes, against 0.92. Without silica, both were about twice as far off as predicting no change. Against internal photoemission, the conduction edges of insulators other than silica lay 0.5 eV too low on silicon, on average, and 0.5 eV too high on germanium. Barriers for holes were 0.7 eV too high on average, and Al₂O₃'s and HfO₂'s on silicon 0.9 to 2.3 eV too high. Nine of the alloy channels weren't compared, SiGe among them. The channel's gap, which the barrier for electrons subtracts, is unchecked, as are the density, the permittivity and the bonds.", "properties": {}}, "caveats": ["The potential feels no long-range field, and it sets where the ions near the interface end up, and so the interface's dipole. Melting eight pairs again in r²SCAN moved their mean barriers by up to 0.7 eV, and the standard errors leave that out.", "A stack has a gap if r²SCAN gives it over 0.3 eV at its one k-point. The others are averaged in, and the mean is unsound if they are the majority.", "By our own rule, a cell is partly crystallised if its cations' strongest Bragg peak is over half a perfect crystal's. Glassy ones have 0.15 to 0.4 of it, and some lie between.", "The hybrid's gaps of these glasses can miss those of real films by about 2 eV either way. Silica's is 9.9 eV against a measured 8.9 (Afanas'ev and Stesmans, 2000)."], "against_photoemission": "This very pair wasn't compared. In the check's Si₀.₆Hf₀.₄O₂ on Si, the insulator's conduction edge over the channel's valence edge is 0.28 eV above one group's measured value, and the barrier for holes is 1.22 eV above one group's measured value. In the check's SiO₂ on Si, the insulator's conduction edge over the channel's valence edge is 0.11 eV below the median of 3 series of measurements (whose values span 0.2 eV), and the barrier for holes is 1.13 eV above the median of 5 series of measurements (whose values span 0.5 eV). This design may miss by another amount.", "this_stack": {"electron_barrier_ev": 2.607, "hole_barrier_ev": 3.782, "r2scan_gap_at_one_k_point_ev": 1.015}, "mean_of_all_stacks": {"electron_barrier_ev": 2.31, "hole_barrier_ev": 4.079, "percent_with_a_gap": 90.0}, "partly_crystallised": false, "strongest_bragg_peak_of_the_cations": 0.182, "mean_atom_of_the_channel_faces": {"bonds_to_insulator_anions": 2.0, "bonds_to_insulator_cations": 0.0, "bonds_along_the_face": 0.0, "share_with_under_four_bonds": 0.0}, "largest_force_left_ev_angstrom": 0.06, "quench_ps": 13.8, "structure_from_learned_potential": {"lattice_angstrom": [[10.99, 0.0, 0.0], [0.0, 10.99, 0.0], [0.0, 0.0, 34.233]], "sites_fractional": [["Si", 0.0301, 0.0317, 0.4086], ["Si", 0.2346, 0.2363, 0.4015], ["Si", 0.0096, 0.5222, 0.4025], ["Si", 0.2189, 0.7295, 0.4115], ["Si", 0.5242, 0.0033, 0.4], ["Si", 0.7086, 0.2348, 0.4042], ["Si", 0.5133, 0.5347, 0.3996], ["Si", 0.7368, 0.7178, 0.4052], ["Ge", 0.1223, 0.3792, 0.3632], ["Si", 0.3785, 0.1223, 0.3634], ["Ge", 0.1221, 0.8769, 0.3673], ["Si", 0.3683, 0.6427, 0.3643], ["Ge", 0.6125, 0.3774, 0.3621], ["Si", 0.8795, 0.1371, 0.3685], ["Ge", 0.6342, 0.8638, 0.3623], ["Si", 0.8765, 0.6268, 0.3611], ["Si", 0.9977, 0.2518, 0.3228], ["Ge", 0.2497, 0.9972, 0.3228], ["Si", 1.0, 0.7545, 0.3224], ["Ge", 0.2546, 0.5041, 0.3225], ["Si", 0.4948, 0.2481, 0.3211], ["Ge", 0.7587, 0.0038, 0.3238], ["Si", 0.4985, 0.752, 0.3214], ["Ge", 0.7506, 0.4985, 0.3215], ["Si", 0.1236, 0.1264, 0.2809], ["Si", 0.3764, 0.3736, 0.2809], ["Si", 0.1236, 0.6264, 0.2809], ["Si", 0.3764, 0.8736, 0.2809], ["Si", 0.6236, 0.1264, 0.2809], ["Si", 0.8764, 0.3736, 0.2809], ["Si", 0.6236, 0.6264, 0.2809], ["Si", 0.8764, 0.8736, 0.2809], ["Si", 0.9986, 0.0014, 0.2417], ["Si", 0.2514, 0.2486, 0.2417], ["Si", 0.9986, 0.5014, 0.2417], ["Si", 0.2514, 0.7486, 0.2417], ["Si", 0.4986, 0.0014, 0.2417], ["Si", 0.7514, 0.2486, 0.2417], ["Si", 0.4986, 0.5014, 0.2417], ["Si", 0.7514, 0.7486, 0.2417], ["Ge", 0.1236, 0.3736, 0.2015], ["Si", 0.3764, 0.1264, 0.2015], ["Ge", 0.1236, 0.8736, 0.2015], ["Si", 0.3764, 0.6264, 0.2015], ["Ge", 0.6236, 0.3736, 0.2015], ["Si", 0.8764, 0.1264, 0.2015], ["Ge", 0.6236, 0.8736, 0.2015], ["Si", 0.8764, 0.6264, 0.2015], ["Si", 0.9986, 0.2486, 0.1605], ["Ge", 0.2514, 0.0014, 0.1605], ["Si", 0.9986, 0.7486, 0.1605], ["Ge", 0.2514, 0.5014, 0.1605], ["Si", 0.4986, 0.2486, 0.1605], ["Ge", 0.7514, 0.0014, 0.1605], ["Si", 0.4986, 0.7486, 0.1605], ["Ge", 0.7514, 0.5014, 0.1605], ["Si", 0.1236, 0.1264, 0.1204], ["Si", 0.3764, 0.3736, 0.1204], ["Si", 0.1236, 0.6264, 0.1204], ["Si", 0.3764, 0.8736, 0.1204], ["Si", 0.6236, 0.1264, 0.1204], ["Si", 0.8764, 0.3736, 0.1204], ["Si", 0.6236, 0.6264, 0.1204], ["Si", 0.8764, 0.8736, 0.1204], ["Si", 0.9981, 0.9979, 0.0814], ["Si", 0.2473, 0.2539, 0.0821], ["Si", 0.005, 0.4952, 0.08], ["Si", 0.2588, 0.741, 0.0804], ["Si", 0.5032, 0.9964, 0.0822], ["Si", 0.7566, 0.2465, 0.0817], ["Si", 0.5025, 0.4985, 0.0818], ["Si", 0.7522, 0.7505, 0.0813], ["Ge", 0.1259, 0.3673, 0.0357], ["Si", 0.3827, 0.1319, 0.0477], ["Ge", 0.1265, 0.8671, 0.0441], ["Si", 0.3867, 0.6165, 0.0387], ["Ge", 0.6275, 0.3685, 0.0434], ["Si", 0.8781, 0.1249, 0.0405], ["Ge", 0.629, 0.8767, 0.0398], ["Si", 0.8756, 0.6207, 0.0439], ["Si", 0.0165, 0.2163, 0.9976], ["Ge", 0.2389, 0.0242, 0.0106], ["Si", 0.007, 0.7335, 0.0068], ["Ge", 0.3035, 0.448, 0.9973], ["Si", 0.5094, 0.2381, 0.0052], ["Ge", 0.7298, 0.0313, 0.9963], ["Si", 0.5331, 0.7265, 0.0021], ["Ge", 0.7351, 0.5106, 0.0021], ["O", 0.1343, 0.131, 0.9903], ["O", 0.1127, 0.6609, 0.906], ["O", 0.9889, 0.2156, 0.6815], ["O", 0.3669, 0.8993, 0.7739], ["O", 0.581, 0.0879, 0.6131], ["O", 0.3284, 0.9375, 0.5431], ["O", 0.4349, 0.3486, 0.7651], ["Ba", 0.7588, 0.9803, 0.4759], ["Si", 0.5611, 0.4419, 0.8647], ["O", 0.2701, 0.166, 0.5656], ["Si", 0.18, 0.6336, 0.9476], ["O", 0.9385, 0.814, 0.9745], ["Ba", 0.4046, 0.368, 0.5682], ["O", 0.1337, 0.8078, 0.6479], ["O", 0.5217, 0.8504, 0.613], ["O", 0.2402, 0.4388, 0.6125], ["Ba", 0.9629, 0.9733, 0.6692], ["O", 0.2879, 0.3014, 0.4429], ["O", 0.7532, 0.1826, 0.9104], ["Si", 0.7073, 0.0546, 0.8031], ["Si", 0.2978, 0.3122, 0.7436], ["Ba", 0.3059, 0.6354, 0.6442], ["Si", 0.3723, 0.4002, 0.4676], ["Si", 0.0087, 0.6494, 0.7935], ["O", 0.5864, 0.1194, 0.4981], ["O", 0.5775, 0.661, 0.6567], ["O", 0.3771, 0.5683, 0.7858], ["Si", 0.8675, 0.8774, 0.7611], ["O", 0.7962, 0.7523, 0.4464], ["O", 0.9741, 0.7872, 0.78], ["O", 0.7695, 0.1738, 0.5743], ["O", 0.9227, 0.5464, 0.7764], ["O", 0.5097, 0.9855, 0.6788], ["O", 0.4856, 0.9411, 0.44], ["Ba", 0.1621, 0.9979, 0.7838], ["Si", 0.8188, 0.2567, 0.5382], ["Ba", 0.9517, 0.2911, 0.7623], ["Si", 0.8025, 0.4781, 0.9107], ["Ba", 0.0092, 0.5274, 0.5897], ["O", 0.3782, 0.8948, 0.9021], ["O", 0.2958, 0.6697, 0.7199], ["O", 0.2527, 0.7751, 0.4546], ["O", 0.1558, 0.6326, 0.7864], ["O", 0.5032, 0.6313, 0.5825], ["O", 0.1091, 0.9647, 0.8535], ["Si", 0.109, 0.8259, 0.6022], ["Si", 0.2755, 0.0237, 0.5768], ["O", 0.5254, 0.8125, 0.825], ["Ba", 0.5825, 0.1849, 0.7192], ["O", 0.9862, 0.6612, 0.8419], ["O", 0.2564, 0.509, 0.9506], ["O", 0.1765, 0.7286, 0.5747], ["O", 0.7675, 0.4491, 0.9556], ["Si", 0.9256, 0.9056, 0.9377], ["Si", 0.5834, 0.7124, 0.6124], ["Ba", 0.1992, 0.2423, 0.6451], ["O", 0.7293, 0.7315, 0.5998], ["O", 0.8163, 0.8544, 0.5372], ["O", 0.7572, 0.1695, 0.7807], ["O", 0.9836, 0.5804, 0.5172], ["Si", 0.8949, 0.2305, 0.912], ["O", 0.2493, 0.0969, 0.8981], ["O", 0.114, 0.6208, 0.4187], ["O", 0.3305, 0.976, 0.9713], ["Si", 0.6294, 0.1643, 0.8838], ["O", 0.7889, 0.9625, 0.6106], ["Si", 0.105, 0.0485, 0.8906], ["O", 0.3531, 0.0182, 0.6189], ["O", 0.7935, 0.9317, 0.8002], ["O", 0.4402, 0.4967, 0.4398], ["Si", 0.4916, 0.9824, 0.6326], ["O", 0.5751, 0.4666, 0.8172], ["Ba", 0.7833, 0.5493, 0.4908], ["O", 0.7721, 0.7936, 0.7375], ["Si", 0.381, 0.0374, 0.8853], ["Si", 0.8624, 0.2848, 0.6694], ["Ba", 0.3581, 0.7126, 0.5249], ["O", 0.6326, 0.6285, 0.988], ["O", 0.0518, 0.9799, 0.9309], ["O", 0.4801, 0.32, 0.488], ["O", 0.9392, 0.4592, 0.4378], ["O", 0.9406, 0.241, 0.9578], ["O", 0.138, 0.9702, 0.5902], ["Si", 0.6163, 0.2561, 0.4885], ["Si", 0.7279, 0.0994, 0.6112], ["O", 0.4911, 0.7976, 0.9627], ["Si", 0.9764, 0.689, 0.8878], ["O", 0.9438, 0.9837, 0.7406], ["O", 0.6271, 0.1107, 0.4099], ["O", 0.6293, 0.6146, 0.4165], ["O", 0.6081, 0.1426, 0.9852], ["Ba", 0.7134, 0.678, 0.8128], ["O", 0.9104, 0.3602, 0.5519], ["O", 0.4162, 0.3339, 0.9826], ["O", 0.9577, 0.8053, 0.598], ["O", 0.5806, 0.2971, 0.8714], ["O", 0.3959, 0.0216, 0.8385], ["O", 0.881, 0.4062, 0.6442], ["O", 0.9827, 0.9719, 0.4477], ["O", 0.6881, 0.3289, 0.5237], ["O", 0.2061, 0.2269, 0.7675], ["Ba", 0.0313, 0.7841, 0.4953], ["O", 0.807, 0.9851, 0.9513], ["O", 0.0016, 0.1604, 0.888], ["O", 0.3435, 0.2604, 0.7023], ["O", 0.7771, 0.1658, 0.6509], ["O", 0.9158, 0.8205, 0.8984], ["O", 0.8852, 0.5982, 0.9098], ["O", 0.0881, 0.6296, 0.9847], ["Ba", 0.509, 0.7912, 0.7219], ["O", 0.8866, 0.3676, 0.8945], ["Si", 0.4965, 0.4797, 0.7766], ["Ba", 0.7628, 0.5631, 0.6961], ["Ba", 0.3565, 0.065, 0.4824], ["Si", 0.2602, 0.5834, 0.7548], ["O", 0.2657, 0.7512, 0.953], ["O", 0.8714, 0.1787, 0.5032], ["Ba", 0.3346, 0.6863, 0.8531], ["Si", 0.8191, 0.8397, 0.5829], ["O", 0.298, 0.4586, 0.503], ["O", 0.5734, 0.0155, 0.7836], ["O", 0.5056, 0.1008, 0.9027], ["O", 0.6952, 0.2926, 0.449], ["O", 0.2256, 0.4462, 0.7402], ["O", 0.5874, 0.5495, 0.748], ["O", 0.785, 0.3229, 0.7085], ["Ba", 0.0586, 0.3588, 0.4927], ["Si", 0.4663, 0.9332, 0.806], ["O", 0.4453, 0.5099, 0.88], ["Si", 0.3657, 0.8567, 0.9474], ["O", 0.6758, 0.0764, 0.8491], ["O", 0.6887, 0.5059, 0.8817], ["O", 0.1401, 0.1343, 0.4211]]}, "structure_after_r2scan": {"lattice_angstrom": [[10.99, 0.0, 0.0], [0.0, 10.99, 0.0], [0.0, 0.0, 34.233]], "sites_fractional": [["Si", 0.0278, 0.035, 0.4067], ["Si", 0.2345, 0.2386, 0.3992], ["Si", 0.0093, 0.5219, 0.3993], ["Si", 0.2171, 0.7311, 0.4086], ["Si", 0.5223, 0.0074, 0.3986], ["Si", 0.7064, 0.2386, 0.4023], ["Si", 0.513, 0.5372, 0.3968], ["Si", 0.737, 0.7231, 0.4013], ["Ge", 0.1231, 0.3798, 0.3613], ["Si", 0.3777, 0.1247, 0.3625], ["Ge", 0.1192, 0.8795, 0.3661], ["Si", 0.3673, 0.6449, 0.363], ["Ge", 0.6114, 0.3794, 0.3604], ["Si", 0.8788, 0.1418, 0.368], ["Ge", 0.6311, 0.869, 0.3607], ["Si", 0.8763, 0.6288, 0.3591], ["Si", 0.998, 0.2518, 0.3217], ["Ge", 0.25, 0.998, 0.3221], ["Si", 0.0007, 0.7552, 0.3212], ["Ge", 0.2558, 0.5052, 0.3214], ["Si", 0.4948, 0.2481, 0.3202], ["Ge", 0.7598, 0.0067, 0.323], ["Si", 0.4988, 0.7524, 0.3204], ["Ge", 0.751, 0.4997, 0.3203], ["Si", 0.1236, 0.1264, 0.2809], ["Si", 0.3764, 0.3736, 0.2809], ["Si", 0.1236, 0.6264, 0.2809], ["Si", 0.3764, 0.8736, 0.2809], ["Si", 0.6236, 0.1264, 0.2809], ["Si", 0.8764, 0.3736, 0.2809], ["Si", 0.6236, 0.6264, 0.2809], ["Si", 0.8764, 0.8736, 0.2809], ["Si", 0.9986, 0.0014, 0.2417], ["Si", 0.2514, 0.2486, 0.2417], ["Si", 0.9986, 0.5014, 0.2417], ["Si", 0.2514, 0.7486, 0.2417], ["Si", 0.4986, 0.0014, 0.2417], ["Si", 0.7514, 0.2486, 0.2417], ["Si", 0.4986, 0.5014, 0.2417], ["Si", 0.7514, 0.7486, 0.2417], ["Ge", 0.1236, 0.3736, 0.2015], ["Si", 0.3764, 0.1264, 0.2015], ["Ge", 0.1236, 0.8736, 0.2015], ["Si", 0.3764, 0.6264, 0.2015], ["Ge", 0.6236, 0.3736, 0.2015], ["Si", 0.8764, 0.1264, 0.2015], ["Ge", 0.6236, 0.8736, 0.2015], ["Si", 0.8764, 0.6264, 0.2015], ["Si", 0.9986, 0.2486, 0.1605], ["Ge", 0.2514, 0.0014, 0.1605], ["Si", 0.9986, 0.7486, 0.1605], ["Ge", 0.2514, 0.5014, 0.1605], ["Si", 0.4986, 0.2486, 0.1605], ["Ge", 0.7514, 0.0014, 0.1605], ["Si", 0.4986, 0.7486, 0.1605], ["Ge", 0.7514, 0.5014, 0.1605], ["Si", 0.1236, 0.1264, 0.1204], ["Si", 0.3764, 0.3736, 0.1204], ["Si", 0.1236, 0.6264, 0.1204], ["Si", 0.3764, 0.8736, 0.1204], ["Si", 0.6236, 0.1264, 0.1204], ["Si", 0.8764, 0.3736, 0.1204], ["Si", 0.6236, 0.6264, 0.1204], ["Si", 0.8764, 0.8736, 0.1204], ["Si", 0.9965, 0.9984, 0.081], ["Si", 0.2468, 0.2526, 0.0813], ["Si", 0.0044, 0.4952, 0.0793], ["Si", 0.2567, 0.7418, 0.0798], ["Si", 0.5018, 0.9968, 0.0816], ["Si", 0.755, 0.2478, 0.0813], ["Si", 0.5014, 0.4991, 0.0814], ["Si", 0.7509, 0.7511, 0.0806], ["Ge", 0.1232, 0.3654, 0.0342], ["Si", 0.379, 0.1287, 0.0459], ["Ge", 0.1227, 0.8672, 0.0428], ["Si", 0.3839, 0.6156, 0.0374], ["Ge", 0.624, 0.3677, 0.0424], ["Si", 0.8749, 0.1246, 0.0396], ["Ge", 0.6252, 0.8759, 0.0383], ["Si", 0.8728, 0.6191, 0.0426], ["Si", 0.0138, 0.2129, 0.9962], ["Ge", 0.2343, 0.0224, 0.0084], ["Si", 0.0029, 0.7336, 0.0055], ["Ge", 0.3005, 0.4462, 0.9958], ["Si", 0.5051, 0.2372, 0.0038], ["Ge", 0.7252, 0.0318, 0.9954], ["Si", 0.5298, 0.7242, 0.0005], ["Ge", 0.7298, 0.5098, 0.0008], ["O", 0.1294, 0.1265, 0.9863], ["O", 0.099, 0.6483, 0.9045], ["O", 0.9728, 0.2163, 0.6791], ["O", 0.3512, 0.8949, 0.772], ["O", 0.5691, 0.0865, 0.6092], ["O", 0.3149, 0.9467, 0.5399], ["O", 0.4182, 0.3452, 0.7634], ["Ba", 0.7561, 0.9835, 0.4736], ["Si", 0.5538, 0.4372, 0.862], ["O", 0.2583, 0.1731, 0.5652], ["Si", 0.1738, 0.627, 0.9455], ["O", 0.9338, 0.808, 0.9718], ["Ba", 0.3944, 0.3815, 0.5666], ["O", 0.1187, 0.8092, 0.6439], ["O", 0.51, 0.8496, 0.6077], ["O", 0.2244, 0.449, 0.609], ["Ba", 0.9505, 0.9766, 0.6656], ["O", 0.2895, 0.3052, 0.4403], ["O", 0.7478, 0.1786, 0.9069], ["Si", 0.6928, 0.0487, 0.7995], ["Si", 0.2833, 0.3107, 0.7405], ["Ba", 0.291, 0.6412, 0.643], ["Si", 0.3713, 0.4052, 0.4655], ["Si", 0.9932, 0.641, 0.7932], ["O", 0.5834, 0.1244, 0.495], ["O", 0.5615, 0.6627, 0.6541], ["O", 0.3628, 0.5651, 0.7845], ["Si", 0.8534, 0.868, 0.7585], ["O", 0.7964, 0.7557, 0.4429], ["O", 0.9553, 0.7776, 0.7794], ["O", 0.7583, 0.1571, 0.5666], ["O", 0.9094, 0.538, 0.7748], ["O", 0.5013, 0.9796, 0.6751], ["O", 0.4845, 0.9453, 0.4387], ["Ba", 0.147, 0.9927, 0.7813], ["Si", 0.8173, 0.2531, 0.5355], ["Ba", 0.9353, 0.2877, 0.7584], ["Si", 0.7914, 0.4736, 0.9098], ["Ba", 0.9909, 0.5321, 0.5866], ["O", 0.3776, 0.8921, 0.8994], ["O", 0.2775, 0.6675, 0.7189], ["O", 0.2484, 0.7758, 0.4521], ["O", 0.1405, 0.6283, 0.7859], ["O", 0.4919, 0.6275, 0.5797], ["O", 0.0981, 0.9638, 0.851], ["Si", 0.0956, 0.8296, 0.5982], ["Si", 0.2628, 0.0295, 0.5748], ["O", 0.5104, 0.8062, 0.8222], ["Ba", 0.566, 0.1818, 0.7169], ["O", 0.9686, 0.6512, 0.8413], ["O", 0.2482, 0.5014, 0.9484], ["O", 0.1633, 0.7344, 0.57], ["O", 0.7521, 0.4416, 0.9539], ["Si", 0.9173, 0.9023, 0.936], ["Si", 0.5707, 0.7108, 0.6096], ["Ba", 0.1805, 0.2519, 0.6412], ["O", 0.7172, 0.7274, 0.597], ["O", 0.8, 0.8507, 0.5339], ["O", 0.7415, 0.1602, 0.7749], ["O", 0.9692, 0.5718, 0.5133], ["Si", 0.8891, 0.2282, 0.9108], ["O", 0.2418, 0.0924, 0.8956], ["O", 0.1127, 0.6216, 0.4152], ["O", 0.3192, 0.969, 0.9679], ["Si", 0.623, 0.161, 0.8809], ["O", 0.7738, 0.9582, 0.6075], ["Si", 0.0969, 0.046, 0.8887], ["O", 0.3418, 0.0164, 0.6163], ["O", 0.7789, 0.926, 0.7968], ["O", 0.4436, 0.4986, 0.4377], ["Si", 0.4809, 0.9799, 0.629], ["O", 0.5649, 0.464, 0.8142], ["Ba", 0.7726, 0.5435, 0.4826], ["O", 0.7576, 0.785, 0.7348], ["Si", 0.374, 0.0344, 0.8833], ["Si", 0.8475, 0.2852, 0.6657], ["Ba", 0.349, 0.7219, 0.5227], ["O", 0.6299, 0.6282, 0.9851], ["O", 0.0429, 0.9766, 0.9283], ["O", 0.4773, 0.3266, 0.4875], ["O", 0.9385, 0.458, 0.4345], ["O", 0.9353, 0.2375, 0.9563], ["O", 0.1248, 0.9749, 0.5874], ["Si", 0.6134, 0.2617, 0.487], ["Si", 0.7159, 0.0959, 0.606], ["O", 0.4857, 0.794, 0.9609], ["Si", 0.9635, 0.6826, 0.8875], ["O", 0.9324, 0.9702, 0.737], ["O", 0.6287, 0.1123, 0.4077], ["O", 0.6297, 0.6186, 0.4123], ["O", 0.6036, 0.1427, 0.9827], ["Ba", 0.7016, 0.676, 0.8137], ["O", 0.9148, 0.3429, 0.5538], ["O", 0.4126, 0.3319, 0.9803], ["O", 0.9451, 0.8063, 0.5938], ["O", 0.575, 0.2926, 0.8668], ["O", 0.3858, 0.0192, 0.8362], ["O", 0.8689, 0.4092, 0.6421], ["O", 0.9824, 0.9742, 0.4461], ["O", 0.6896, 0.3328, 0.5217], ["O", 0.1921, 0.2186, 0.7618], ["Ba", 0.0209, 0.7774, 0.4901], ["O", 0.7995, 0.9822, 0.9496], ["O", 0.9957, 0.1598, 0.886], ["O", 0.3306, 0.2683, 0.6981], ["O", 0.7693, 0.1688, 0.6438], ["O", 0.9071, 0.8169, 0.8965], ["O", 0.8692, 0.5968, 0.9099], ["O", 0.0884, 0.632, 0.9837], ["Ba", 0.4962, 0.7872, 0.721], ["O", 0.879, 0.3658, 0.8935], ["Si", 0.4813, 0.4762, 0.7748], ["Ba", 0.7467, 0.5607, 0.6947], ["Ba", 0.3547, 0.0714, 0.4803], ["Si", 0.2448, 0.5807, 0.7541], ["O", 0.2635, 0.7425, 0.9447], ["O", 0.8672, 0.1874, 0.4974], ["Ba", 0.3212, 0.6806, 0.8533], ["Si", 0.8049, 0.8368, 0.5796], ["O", 0.2934, 0.466, 0.4995], ["O", 0.5587, 0.0079, 0.7807], ["O", 0.4986, 0.0996, 0.8997], ["O", 0.6863, 0.3008, 0.4464], ["O", 0.2092, 0.4439, 0.7392], ["O", 0.5677, 0.5436, 0.7442], ["O", 0.7647, 0.3182, 0.7039], ["Ba", 0.0555, 0.3591, 0.4915], ["Si", 0.4514, 0.9281, 0.804], ["O", 0.4386, 0.5063, 0.8772], ["Si", 0.361, 0.8515, 0.9447], ["O", 0.6665, 0.074, 0.8455], ["O", 0.6818, 0.4998, 0.8787], ["O", 0.1401, 0.1361, 0.4183]]}, "definitions": "The barrier for holes is the channel's valence edge less the insulator's, and that for electrons is the insulator's conduction edge less the channel's. By our own rule, the glass's valence edge passes over one filled level for every 20 anions, which in oxides usually puts it 0.2 to 0.7 eV under the highest, and with nitrogen can put it further. Its conduction edge passes over up to as many empty levels that are spread over fewer than ten atoms.", "run_times": ["r²SCAN and HSE06 on the channel's crystal in our DFT code (8 atoms): 120 s on 16 vCPUs (Intel Xeon).", "melt, quench and vibrations of the glass with PET-MAD, 6 runs (104 atoms): 977 to 2,021 s each on 4 vCPUs (AMD EPYC, Intel Xeon).", "r²SCAN relaxation of the glass in our DFT code, 6 runs (104 atoms): 149 to 1,485 s each on 16 vCPUs (AMD EPYC, Intel Xeon).", "levels of the glass in our DFT code, once with HSE06 and twice with dielectric-dependent PBE0, 6 runs (104 atoms): 160 to 282 s each on 16 vCPUs (AMD EPYC).", "melt and quench of the insulator on the channel with PET-MAD, 10 runs (221 atoms): 828 to 1,440 s each on 16 vCPUs (AMD EPYC).", "r²SCAN relaxation of the stack in our DFT code, 10 runs (221 atoms): 149 to 398 s each on 16 vCPUs (AMD EPYC, Intel Xeon)."]}